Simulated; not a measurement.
{"formula": "Zr4Mo2In3C3", "space_group": "C2/c", "property": "Bader charges", "method": {"name": "r²SCAN, with Bader's analysis of the density", "program": "our DFT code", "known_error": "In our tests on over 100 crystals, our DFT code's and VASP's mean charges of an element differed by 0.01 e in the median, and by about 0.3 e at most, in perchlorates, where our DFT code's match a calculation with all the electrons."}, "notes": ["A Bader charge is not an oxidation state: in a salt it's usually smaller, and in an alloy it also counts how the atoms share the space.", "Our own script averages the atoms' charges, and gives any maximum of the density on a bond between two like atoms of a non-metal or metalloid to those atoms.", "Electrons between the atoms, as in an electride, count as an atom's unless the density has a maximum there."], "structure": {"cell": {"a": 9.754, "b": 5.648, "c": 14.958, "beta": 102.65}, "sites": [["Zr", "8f", 0.1123, 0.0797, 0.0881], ["Zr", "8f", 0.2189, 0.0866, 0.4119], ["Mo", "8f", 0.0626, 0.4127, 0.9256], ["In", "4e", 0, 0.889, 0.25], ["In", "8f", 0.1534, 0.4307, 0.2487], ["C", "4c", 0.25, 0.25, 0], ["C", "8f", 0.0809, 0.2569, 0.5]], "relaxed_in": "r²SCAN", "starting_structure": "a calculated one from the Open Quantum Materials Database"}, "values": {"mean_charges_e": {"Zr": 1.6, "Mo": 0.67, "In": -0.68, "C": -1.9}, "mean_basin_volumes_Å3": {"Zr": 13.9, "Mo": 16.5, "In": 25.0, "C": 12.4}}, "ground_state": {"method": "r²SCAN", "program": "our DFT code", "energy_above_hull_meV_per_atom": 42, "magnetic_order": "none"}, "run_times": {"this_property": ["Our DFT code, r²SCAN single point with Bader charges (24 atoms, 243 k-points): 40 s on 16 vCPUs (Intel Xeon)."]}}